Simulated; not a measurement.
{"formula": "La4Ni5Cu2", "space_group": "P2/m", "property": "relaxed structure and formation energy", "method": {"name": "r²SCAN", "program": "dft", "known_error": "On alloys and other crystals with few anions or none in our tests, it missed measured formation enthalpies by 0.05 eV per atom and volumes by 1.5% on average. Its competing phases and elements may have used any of our builds. Put on one zero, their energies agreed within 0.13 meV per atom in nine of ten, but about one magnetic run in fifty ended in another state."}, "notes": ["A learned potential took the relaxation's first steps, and DFT finished it. No distortion of lower symmetry was looked for, except any that an order of spins or orbitals brings, so the crystal may be unstable against one.", "The hull is built from a list of measured and predicted phases of these elements, in the same method. Most of those were relaxed by a learned potential and then loosely by DFT, which in a few left the potential's cell as it was.", "In our tests the cohesive energies of 22 transition metals missed by 0.4 eV per atom on average, and a compound carries its elements' errors in proportion.", "The states at the Fermi level are averaged over about 0.1 eV.", "A label such as La1 counts that element's sites, in the structure's order.", "The formation energy is relative to double hcp La, ferromagnetic fcc Ni and fcc Cu.", "Our list of phases has no other structure of this formula, so none was compared."], "values": {"formation_energy_eV_per_atom": -0.213, "energy_above_hull_meV_per_atom": 39, "cohesive_energy_eV_per_atom": 4.47, "band_gap_eV": 0.0, "states_at_fermi_level_per_eV_per_atom": 0.47, "unenhanced_sommerfeld_coefficient_mJ_per_K2_per_mol_of_atoms": 1.12, "density_g_per_cm3": 7.47, "volume_Å3_per_atom": 19.73, "magnetic_order": "none", "dimensions_of_bonding": 3, "is_polar": false, "nearest_neighbours_Å": {"Ni–Ni": 2.42, "Ni–Cu": 2.46, "La–Ni": 2.74}, "neighbours": {"La1": "6 Ni (2 at 2.74, 2 at 2.84 and 2 at 3.35 Å), 4 Cu (2 at 3.13 and 2 at 3.17 Å) and 1 La at 3.49 Å", "La2": "8 Ni (6 at 2.81 to 2.94 and 2 at 3.63 Å), 2 Cu at 3.02 Å and 1 La at 3.61 Å", "Ni1": "4 Ni (2 at 2.42 and 2 at 2.44 Å) and 4 La at 2.81 Å", "Ni2": "2 Ni at 2.44 and 2.63 Å, 1 Cu at 2.51 Å and 6 La (2 at 2.84, 2 at 2.93 and 2 at 3.35 Å) [1 more Ni at 3.22 Å]", "Ni3": "2 Ni at 2.42 and 2.63 Å, 1 Cu at 2.46 Å and 6 La (2 at 2.74, 2 at 2.94 and 2 at 3.63 Å)", "Cu": "2 Ni at 2.46 and 2.51 Å, 1 Cu at 2.55 Å and 6 La (2 at 3.02, 2 at 3.13 and 2 at 3.17 Å)"}, "lowest_mixture_of_other_formulas": [{"formula": "La7Ni16", "space_group": "I-42m", "share_of_atoms": 0.465, "formation_energy_eV_per_atom": -0.278, "structure_is_from": "the Materials Project"}, {"formula": "LaCu2", "space_group": "P6/mmm", "share_of_atoms": 0.273, "formation_energy_eV_per_atom": -0.195, "structure_is_from": "the Materials Project"}, {"formula": "LaNi", "space_group": "Cmcm", "share_of_atoms": 0.263, "formation_energy_eV_per_atom": -0.264, "structure_is_from": "the Materials Project"}], "energy_above_that_mixture_meV_per_atom": 39}, "structure": {"cell": {"a": 6.806, "b": 4.003, "c": 7.967, "beta": 90.17}, "sites": [["La", "2m", 0.2237, 0, 0.608], ["La", "2m", 0.2642, 0, 0.1032], ["Ni", "1b", 0, 0.5, 0], ["Ni", "2n", 0.0543, 0.5, 0.3033], ["Ni", "2n", 0.297, 0.5, 0.834], ["Cu", "2n", 0.4183, 0.5, 0.3555]], "relaxed_in": "r²SCAN", "before_relaxation": {"source": "a calculated one from the Alexandria database", "space_group": "P2/m", "cell": {"a": 6.824, "b": 4.041, "c": 7.99, "beta": 90.82}, "sites": [["La", "2m", 0.2261, 0, 0.6109], ["La", "2m", 0.2627, 0, 0.1062], ["Ni", "1b", 0, 0.5, 0], ["Ni", "2n", 0.0506, 0.5, 0.3106], ["Ni", "2n", 0.3074, 0.5, 0.8424], ["Cu", "2n", 0.4168, 0.5, 0.3571]]}}, "notes_on_the_results": {"notes": ["The relaxed crystal is itself among the listed phases, one from Alexandria.", "No lower state came from starting with parallel spins."]}, "run_times": {"relaxation_and_ground_state": ["The learned potential PET-OMat, first guess at the structure, which DFT may not use (11 atoms): 11 s on 4 vCPUs (AMD EPYC).", "r²SCAN single point, 4 runs (11 atoms): from 14 s (150 k-points, light settings) to 33 s (150 k-points, spin-polarised, light settings) on 4 vCPUs, summing to 93 s.", "r²SCAN single point (11 atoms, 400 k-points): 20 s on 16 vCPUs (AMD EPYC).", "r²SCAN relaxation (11 atoms, 192 k-points, 6 steps): 72 s on 4 vCPUs (Intel Xeon 6975P-C).", "r²SCAN single point with band energies (11 atoms, 210 k-points, bands at 294 k-points): 4 s on one H100 GPU.", "Together these used 17 vCPU-minutes and 4 s of an H100."]}}